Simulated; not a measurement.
{"formula": "C4H6N8S2", "space_group": "P2_1/c", "property": "relaxed structure and formation energy", "method": {"name": "r²SCAN+rVV10", "program": "dft", "known_error": "On molecular and organic crystals with hydrogen in our tests, none with a Hubbard U, it put 14 formation energies 0.1 eV per atom below their measured enthalpies, and made volumes 5% too small, on average. Its competing phases and elements may have used any of our builds. Put on one zero, their energies agreed within 0.13 meV per atom in nine of ten, but about one magnetic run in fifty ended in another state."}, "notes": ["The hull is built from a list of measured and predicted phases of these elements, in the same method. Most of those were relaxed by a learned potential and then loosely by DFT, which in a few left the potential's cell as it was.", "The formation energy leaves out zero-point energy, which matters with so much hydrogen.", "The cohesive energy is relative to free atoms, and not to free molecules.", "An organic compound can lie far above the hull and still keep, since its bonds change only over high barriers.", "The groups are judged by their atoms' distances, and leave out bonds to metals.", "A label such as C1 counts that element's sites, in the structure's order.", "The formation energy is relative to graphite, H₂ molecules, N₂ molecules and orthorhombic S₈.", "Our list of phases has no other structure of this formula, so none was compared.", "In a crystal of molecules, the gap in r²SCAN+rVV10 was typically 35 to 45% narrower than by G₀W₀ in our tests."], "values": {"formation_energy_eV_per_atom": 0.156, "energy_above_hull_meV_per_atom": 337, "cohesive_energy_eV_per_atom": 4.31, "band_gap_eV": 3.59, "gap_is_direct": true, "least_direct_gap_eV": 3.59, "density_g_per_cm3": 1.76, "volume_Å3_per_atom": 10.85, "magnetic_order": "none", "covalent_groups_of_non_metals_per_formula_unit": {"C4H6N8S2": 1}, "dimensions_of_bonding": 0, "is_polar": false, "nearest_neighbours_Å": {"C–H": 1.09, "N–N": 1.29, "C–N": 1.32, "C–S": 1.75}, "neighbours": {"C1 and C2": "2 N at 1.32 to 1.34 Å (108 to 109° apart) and 1 S at 1.75 Å", "C3 and C4": "3 H at 1.09 Å and 1 N at 1.45 Å", "H1, H2, H3, H4, H5 and H6": "1 C at 1.09 Å", "N1, N2, N5 and N7": "2 N at 1.29 to 1.35 Å (106 to 111° apart)", "N3 and N6": "1 C at 1.32 to 1.33 Å and 1 N at 1.34 to 1.35 Å (C–N–N 105°)", "N4 and N8": "1 N at 1.33 to 1.35 Å and 2 C at 1.34 to 1.45 Å", "S1 and S2": "1 C at 1.75 Å and 1 S at 2.06 Å (C–S–S 102°)"}, "lowest_mixture_of_other_formulas": [{"formula": "C3H6N6", "space_group": "P2_1/c", "share_of_atoms": 0.35, "formation_energy_eV_per_atom": -0.23}, {"formula": "(NH4)2S5", "space_group": "P2_1/c", "share_of_atoms": 0.3, "formation_energy_eV_per_atom": -0.3, "structure_is_from": "the Materials Project"}, {"formula": "N2", "space_group": "P4_2/mnm", "share_of_atoms": 0.22, "formation_energy_eV_per_atom": -0.047, "structure_is_from": "the Materials Project"}, {"formula": "C", "share_of_atoms": 0.13}], "energy_above_that_mixture_meV_per_atom": 337}, "measured": ["The calculation began from the structure of COD 2231053 (Cui and Liu, Acta Crystallographica E, 2011, doi:10.1107/S1600536811029862).", "Measured: volume 11.70 Å³/atom (296 K, diffraction)."], "structure": {"cell": {"a": 6.236, "b": 8.211, "c": 17.214, "beta": 99.94}, "sites": [["C", "4e", 0.07, 0.1833, 0.3277], ["C", "4e", 0.1444, 0.2085, 0.0291], ["C", "4e", 0.3225, 0.6194, 0.1656], ["C", "4e", 0.3964, 0.066, 0.1387], ["H", "4e", 0.2846, 0.6222, 0.1014], ["H", "4e", 0.3669, 0.0138, 0.1939], ["H", "4e", 0.3371, 0.4939, 0.1867], ["H", "4e", 0.4703, 0.5238, 0.6048], ["H", "4e", 0.4708, 0.6869, 0.1872], ["H", "4e", 0.4957, 0.671, 0.3499], ["N", "4e", 0.0027, 0.5654, 0.3876], ["N", "4e", 0.0097, 0.1541, 0.7306], ["N", "4e", 0.0691, 0.7152, 0.494], ["N", "4e", 0.146, 0.699, 0.1955], ["N", "4e", 0.1536, 0.6257, 0.4405], ["N", "4e", 0.1696, 0.225, 0.7815], ["N", "4e", 0.1806, 0.6995, 0.7569], ["N", "4e", 0.188, 0.117, 0.0947], ["S", "4e", 0.1821, 0.0514, 0.4037], ["S", "4e", 0.3509, 0.2102, 0.4842]], "relaxed_in": "r²SCAN+rVV10", "before_relaxation": {"source": "a measured one from the Crystallography Open Database", "space_group": "P2_1/c", "cell": {"a": 6.323, "b": 8.162, "c": 18.472, "beta": 100.86}, "sites": [["C", "4e", 0.0669, 0.1878, 0.3299], ["C", "4e", 0.1386, 0.221, 0.021], ["C", "4e", 0.322, 0.6195, 0.1686], ["C", "4e", 0.3875, 0.1022, 0.1316], ["H", "4e", 0.266, 0.5491, 0.1278], ["H", "4e", 0.3941, 0.1482, 0.1799], ["H", "4e", 0.3993, 0.5551, 0.2085], ["H", "4e", 0.4025, 0.5146, 0.6355], ["H", "4e", 0.4175, 0.6985, 0.1535], ["H", "4e", 0.4979, 0.6465, 0.3899], ["N", "4e", 0.0063, 0.5946, 0.3971], ["N", "4e", 0.0083, 0.1435, 0.7411], ["N", "4e", 0.0724, 0.7245, 0.5026], ["N", "4e", 0.1458, 0.7035, 0.1927], ["N", "4e", 0.1554, 0.6445, 0.4498], ["N", "4e", 0.1676, 0.2182, 0.7893], ["N", "4e", 0.1803, 0.6911, 0.7491], ["N", "4e", 0.182, 0.1426, 0.0855], ["S", "4e", 0.18, 0.0503, 0.3995], ["S", "4e", 0.3431, 0.2061, 0.4774]]}}, "notes_on_the_results": {"notes": ["DFT reaches this structure both by itself and after a learned potential has taken the relaxation's first steps. No distortion of lower symmetry was looked for, except any that an order of spins or orbitals brings, so the crystal may be unstable against one.", "Its volume ends 7% smaller and its cell's c ends 7% shorter than in the measured structure from which it began. The calculation leaves out thermal and zero-point expansion.", "The strongest bonds, judged by their lengths, form separate C₄H₆N₈S₂ groups, and the shortest contact between those is H–N at 2.33 Å. Between atoms other than H it is N–S at 2.94 Å.", "No moments survive from a start with parallel spins.", "The band gap is direct, at Γ. The valence bands are as high at a point near k = (0, 0.25, 0), to within 0.01 eV. Here k is in the reciprocal axes of the conventional cell."]}, "run_times": {"relaxation_and_ground_state": ["The learned potential PET-MAD, first guess at the structure, which DFT may not use (80 atoms): 91 s on 4 vCPUs (AMD EPYC).", "r²SCAN+rVV10 single point, 2 runs (80 atoms, 12 k-points, spin-polarised): 18 to 21 s each on 16 vCPUs (Intel Xeon).", "r²SCAN+rVV10 relaxation, 4 runs (80 atoms): from 29 s (8 k-points, 10 steps) to 43 s (12 k-points, 16 steps) on 16 vCPUs (Intel Xeon), summing to 2.4 min.", "r²SCAN+rVV10 single point with band energies, 2 runs (80 atoms, 12 k-points): 17 s (bands at 13 k-points) and 35 s (bands at 57 k-points) on 16 vCPUs (Intel Xeon).", "Together these used 69 vCPU-minutes."]}}